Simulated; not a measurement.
{"formula": "Zr2CN", "space_group": "P4/mmm", "property": "plasma frequency and Fermi velocity", "method": {"name": "r²SCAN", "program": "The DFT code and BoltzTraP2 26.3.1", "known_error": "In our tests on 28 metals, its plasma frequencies missed the measured ones by 13% in the median and were mostly too high, most of all in the magnets Fe and FeSn, at 1.7 and 2.6 times the measured."}, "notes": ["BoltzTraP2 interpolated the bands from 356 irreducible k-points. The sums over the Fermi surface are at 300 K, without spin–orbit coupling. The plasma frequency is Drude's, unscreened. All electrons are taken to have one mean free path λ, which isn't calculated. Correlations that make electrons heavier are left out."], "caution": "The crystal's structure or ground state is in some doubt; see the notes after the results.", "values": {"plasma_frequency_eV": 6.16, "rms_fermi_velocity_1e5_m_per_s": 8.79, "resistivity_times_mean_free_path_1e-16_ohm_m2": 11.5, "lowest_plasma_frequency_eV": 6.02, "highest_plasma_frequency_eV": 6.44, "resistivity_times_mean_free_path_along_best_axis_1e-16_ohm_m2": 10.9, "resistivity_times_mean_free_path_along_worst_axis_1e-16_ohm_m2": 11.9}, "structure": {"cell": {"a": 3.289, "c": 4.642}, "sites": [["Zr", "1a", 0, 0, 0], ["Zr", "1d", 0.5, 0.5, 0.5], ["C", "1b", 0, 0, 0.5], ["N", "1c", 0.5, 0.5, 0]], "relaxed_in": "r²SCAN", "starting_structure": "a calculated one from the Open Quantum Materials Database"}, "ground_state": {"method": "r²SCAN", "program": "dft", "energy_above_hull_meV_per_atom": 9, "magnetic_order": "none"}, "notes_on_the_results": {"notes": ["The plasma frequency is 6.02 eV in the ab plane and 6.44 along c, with a root mean square of 6.16.", "The resistivity times λ is 11.9 × 10⁻¹⁶ Ω m² in the ab plane and 10.9 along c, with a harmonic mean of 11.5.", "The remaining notes are on the crystal's structure and ground state.", "The crystal lies 9 meV per atom above another structure of this formula, one from our own calculations in space group I4_1/amd."]}, "run_times": {"this_property": ["r²SCAN single point with band energies, 3 runs (4 atoms, 864 k-points): from 6 s (bands at 144 k-points) to 9 s (bands at 320 k-points) on 4 vCPUs (AMD EPYC), summing to 23 s.", "BoltzTraP2, band interpolation and Boltzmann transport, 2 runs (4 atoms, 5 bands): 9 s (356 irreducible k-points) and 10 s (144 irreducible k-points) on 4 vCPUs (Intel Xeon).", "Together these used 2.8 vCPU-minutes."]}}